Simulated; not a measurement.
{"formula": "RbInBiH", "space_group": "R3m", "property": "refractive index and optical absorption", "method": {"name": "r²SCAN+rVV10 by independent particles, moved to HSE06's gap, without excitons, local fields, phonons or spin–orbit coupling", "program": "dft", "known_error": "In our test on PbTe, whose gap spin–orbit coupling nearly closes, this method falsely made it a solar cell of 28% efficiency."}, "notes": ["If p, d or f levels of Bi form a band edge, spin–orbit coupling mixes them, which can shrink the spread between polarisations.", "The onsets share the error of HSE06's gap. In our tests on 56 compounds of Tl, Pb or Bi, HSE06 without spin–orbit coupling missed the measured gap by 0.5 eV on average, and was usually too wide.", "Coordinates of k are in the reciprocal axes of the conventional cell.", "The remaining notes are on the crystal's structure and ground state.", "Without spin–orbit coupling, the gap in r²SCAN+rVV10 of a compound of Pb, Bi or Po can be far wider than the real one, as it is in PbTe and Bi₂Te₃.", "With spin–orbit coupling a gap in r²SCAN+rVV10 is usually too narrow, so it needn't be nearer the real one than the gap without."], "caution": "Some of these results are doubtful; see the notes after them.", "values": {"refractive_index_at_long_wavelengths": 3.27, "electronic_permittivity": 11.1, "refractive_index_at_589_nm": 3.2, "refractive_index_at_589_nm_by_polarisation": {"across c": 3.42, "along c": 2.75}, "birefringence_at_long_wavelengths": 1.225, "birefringence_at_589_nm": 0.668, "abbe_number": null, "onset_of_direct_absorption_at_1_per_μm_eV": 0.5, "onset_above_band_gap_eV": 0.03, "onset_of_direct_absorption_at_10_per_μm_eV": 1.87, "direct_absorption_at_589_nm_per_μm": 11, "efficiency_of_an_ideal_solar_cell_0.5_μm_thick_by_direct_absorption_percent": 13.0}, "structure": {"cell": {"a": 4.679, "c": 19.957}, "sites": [["Rb", "3a", 0, 0, 0], ["In", "3a", 0, 0, 0.4782], ["Bi", "3a", 0, 0, 0.1999], ["H", "3a", 0, 0, 0.3865]], "relaxed_in": "r²SCAN+rVV10", "starting_structure": "a calculated one from the Alexandria database"}, "ground_state": {"method": "r²SCAN+rVV10", "program": "dft", "energy_above_hull_meV_per_atom": 10, "magnetic_order": "none"}, "notes_on_the_results": {"notes": ["Spin–orbit coupling takes much of HSE06's gap, so this spectrum, which lacks it, may be far from the real one.", "Every transition is moved up by 0.19 eV, which makes the least direct gap 0.47 eV, as in HSE06. That is also its band gap.", "The transition across r²SCAN+rVV10's least direct gap, at the zone-boundary point k = (0, 0, 1.5), is allowed: its Kane energy 2|p|²/m is 10.38 eV, as a mean over polarisations (16 across c and 0.00 along c). That is summed over the 2 transitions within about 0.03 eV of the lowest.", "Some polarisation reaches 1 per μm at 0.48 eV, and at 1.73 eV all of them do, a spread of 1.25 eV. By axis, it is first reached at 0.48 eV across c and 1.73 eV along c.", "Up to 7 eV, the mean ε₂, smoothed by 0.1 eV, has peaks of 5.2 at 1.1 eV, 13 at 3.1 eV and 8.1 at 5.7 eV.", "Light of 589 nm lies above the direct gap, so the index there is the real part of a complex one, which we haven't tested and which can change fast with the wavelength. The mean index rises by 0.5142 from 656 to 486 nm, for an Abbe number of 4.3, which doesn't count, since the crystal absorbs at or near those wavelengths.", "The mean indices, the absorption, its onsets and the efficiency are from n and k averaged over the three principal polarisations, whose permittivities are the eigenvalues of the complex tensor. The electronic permittivity is the mean of those eigenvalues in the static limit, and so needn't be the mean index squared. At 589 nm the three polarisations have indices of 2.75, 3.42 and 3.42, and coefficients 4πk/λ of 1.8, 16 and 16 per μm. Where the polarisations differ much, a real film or powder can be far from their mean, depending on its grains' size and orientation.", "Sunlight (AM1.5G) offers 66.8 mA/cm² above the band gap of 0.47 eV, of which a film 500 nm thick on a mirror, with no reflection at its front, absorbs 65.7. With only the radiative loss of a perfect absorber with that gap, a film's efficiency would be 13.0%.", "Spin–orbit coupling, which is left out, leaves little or no band gap, and may move the onsets too. A solar cell's efficiency could be far from this one."]}, "run_times": {"this_property": ["HSE06 single point (4 atoms, 196 k-points): 8 s on 16 vCPUs (Intel Xeon).", "HSE06 single point with band energies (4 atoms, 196 k-points, bands at 3 k-points): 20 s on 16 vCPUs (Intel Xeon).", "r²SCAN+rVV10 single point with independent-particle optics (4 atoms, 256 k-points, 42 bands, k·p interpolation between the k-points): 25 s on 4 vCPUs (Intel Xeon).", "r²SCAN+rVV10 single point with independent-particle optics (4 atoms, 256 k-points, 1 k-point for the optics, 7 empty bands): 16 s on 4 vCPUs (Intel Xeon).", "Together these used 10 vCPU-minutes."]}}